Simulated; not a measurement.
{"formula": "TmCd2", "space_group": "P6/mmm", "property": "surface energy and work function", "of": {"face": "(0 0 0 1)", "terminations": ["2 Cd, with Tm at 1.70 Å beneath it as cut", "Tm, with 2 Cd at 1.70 Å beneath it as cut"]}, "method": {"name": "r²SCAN on a slab", "program": "our DFT code", "known_error": "In our r²SCAN tests, work functions were 0.2 eV too low on average and up to 0.7 (37 faces of 16 crystals), and five elements' mean surface energies within 21% of measurement; compounds' are untested."}, "notes": ["The surface stress is rough: in our test on one face of a metal, it went from 0.8 to 1.9 N/m with the mesh and the thickness.", "The cut breaks 29.2 Tm–Cd (3.29 Å), 9.7 Cd–Cd (3.41 Å) and 4.9 Tm–Tm (3.41 Å) bonds per nm², for the two new faces together.", "The slab's two sides differ, so its energy and stress are their means, and any pair of numbers is in the order of the terminations.", "The slab is bare and stoichiometric. A learned potential (PET-OMat) chose its cut and starting positions, from which r²SCAN relaxed it, with its middle held. A reconstruction may have been missed, and no other thickness was tried.", "The remaining notes are on the crystal's structure and ground state.", "Tm is calculated as trivalent, with its 4f electrons held in the core, so their moment and levels are left out. Its PAW file is pslibrary's, regenerated with an added f projector that was set by agreement with VASP."], "structure": {"cell": {"a": 4.872, "c": 3.408}, "sites": [["Tm", "1a", 0, 0, 0], ["Cd", "2d", "1/3", "2/3", 0.5]], "relaxed_in": "r²SCAN", "starting_structure": "a measured one from the Crystallography Open Database", "slab": {"atoms": 15, "thickness_A": 17.0, "surface_cell": {"a": 4.87, "b": 4.87, "gamma": 120.0}}}, "values": {"mean_surface_energy_J_per_m2": 1.11, "work_function_eV": [4.19, 2.83], "mean_tensile_surface_stress_averaged_over_directions_N_per_m": 0.4, "outer_atoms_move_out_from_slab_middle_A": [{"Cd": -0.12}, {"Tm": -0.16}]}, "ground_state": {"method": "r²SCAN", "program": "our DFT code", "energy_above_hull_meV_per_atom": 0, "magnetic_order_without_4f_moments": "none"}, "notes_on_the_results": {"notes": ["Another cut of this face gives 1.1 J/m².", "The remaining notes are on the crystal's structure and ground state.", "The crystal's relaxation began in space group P-3m1 with 3 atoms in the primitive cell, and ended within 0.03 Å of the higher symmetry of space group P6/mmm."]}, "run_times": {"this_property": ["The learned potential PET-OMat, first guess at the structure, which DFT may not use (3 atoms): 8 s on 4 vCPUs (Intel Xeon).", "The learned potential PET-OMat, screening and relaxations of candidate slabs, 3 runs (at most 112 atoms): from 22 s (1 face) to 85 s (11 faces) on 16 vCPUs (AMD EPYC), summing to 2.2 min.", "Our DFT code, r²SCAN relaxation in a fixed cell, 4 runs (cell with vacuum): from 11 s (12 atoms, 88 k-points, 4 steps) to 50 s (30 atoms, 40 k-points, 5 steps) on 16 vCPUs (AMD EPYC), summing to 1.9 min.", "Our DFT code, r²SCAN single point, 4 runs: from 19 s (12 atoms, 192 k-points, cell with vacuum) to 73 s (30 atoms, 84 k-points, cell with vacuum) on 16 vCPUs, summing to 2.5 min.", "Our DFT code, r²SCAN single point, 4 runs: from 14 s (3 atoms, 2,880 k-points) to 53 s (15 atoms, 144 k-points, cell with vacuum) on 4 vCPUs (AMD EPYC), summing to 2.7 min.", "Together these used 2.0 vCPU-hours.", "These runs were for 4 cuts of its faces together."]}}